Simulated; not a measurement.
{"formula": "ZnBeSe2", "space_group": "Cm", "property": "spin–orbit splittings at the band edges", "method": {"name": "r²SCAN with spin–orbit coupling", "program": "dft", "known_error": "In our tests on 11 semiconductors with no atom heavier than tellurium, r²SCAN's split-off energies were typically 5% under the measured ones (in Carrier and Wei, arXiv:cond-mat/0403409), while its gaps are usually too narrow, and its spin splittings have had only one test against measurement (Sakano et al., arXiv:1205.3005)."}, "notes": ["The bands, and so the gap, were made self-consistent with spin–orbit coupling, with no atom moved.", "The remaining notes are on the crystal's structure and ground state.", "The gap in r²SCAN is typically 20 to 30% too narrow, by our tests."], "structure": {"cell": {"a": 14.188, "b": 3.81, "c": 6.641, "beta": 117.47}, "sites": [["Zn", "2a", 0, 0, 0], ["Zn", "2a", 0.2423, 0, 0.9102], ["Be", "2a", 0.4933, 0, 0.4895], ["Be", "2a", 0.7495, 0, 0.4188], ["Se", "2a", 0.0499, 0, 0.6962], ["Se", "2a", 0.3108, 0, 0.3231], ["Se", "2a", 0.5685, 0, 0.2525], ["Se", "2a", 0.8082, 0, 0.7921]], "relaxed_in": "r²SCAN", "starting_structure": "a calculated one from the Alexandria database"}, "values": {"r²SCAN_gap_without_the_coupling_eV": 3.02, "r²SCAN_gap_with_the_coupling_eV": 2.92, "valence_top_at": "Γ", "conduction_bottom_at": "Γ", "valence_split_off_energy_eV": 0.39, "valence_spin_splitting_meV": 0, "valence_spin_splitting_coefficient_α_eV_Å": 0.06, "conduction_spin_splitting_meV": 0, "conduction_spin_splitting_coefficient_α_eV_Å": "under 0.05"}, "ground_state": {"method": "r²SCAN", "program": "dft", "energy_above_hull_meV_per_atom": 36, "magnetic_order": "none"}, "notes_on_the_results": {"notes": ["Without the coupling, the valence edge at Γ has three levels within 269 meV. With it, the second pair of levels there lies 132 meV lower than the first, and the third 511 meV lower. That fits one threefold level which the crystal field has split, with a split-off energy of 391 meV, though the levels' orbitals weren't examined.", "Without the coupling, the conduction edge isn't a threefold level that lies clear of the other bands, so it gets no split-off energy.", "Spins at the valence edge: the band's two branches lie within 1 meV of each other. Near Γ they part by 2αk, with a linear coefficient α of 0.06 eV Å along [0 1 0], under 0.05 along [1 0 1], and next to nothing at right angles to both. The spins keep mostly to one axis, roughly along [1 0 3]. Their component along it makes up 95% of their squared length, with each direction of k weighted by its splitting squared. But the spin–orbit field that splits the branches keeps less to one axis than the spins do, since they follow it more fully along some axes than along others. The field's share, which is the largest α² over the sum of α² along α's three principal axes, is 80%, and counts as the overall share. Rashba's pattern makes up 60% of the spins' squared length, with the same weights.", "Spins at the conduction edge: the band's two branches lie within 1 meV of each other. Near Γ they have no splitting that is linear in k, or one with a coefficient under 0.05 eV Å. The fit gives about 0.025, which is too small to be resolved here."]}, "run_times": {"this_property": ["r²SCAN+SOC single point with band energies (8 atoms, 60 k-points, with a search for the band edges over many further k-points): 21 s on 16 vCPUs (AMD EPYC)."]}}